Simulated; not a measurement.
{"formula": "Au3In2", "space_group": "P-3m1", "property": "relaxed structure and formation energy", "method": {"name": "r²SCAN", "program": "dft", "known_error": "On alloys and other crystals with few anions or none in our tests, it missed measured formation enthalpies by 0.05 eV per atom and volumes by 1.5% on average. Its competing phases and elements may have used any of our builds. Put on one zero, their energies agreed within 0.13 meV per atom in nine of ten, but about one magnetic run in fifty ended in another state."}, "notes": ["A learned potential took the relaxation's first steps, and DFT finished it. No distortion of lower symmetry was looked for, except any that an order of spins or orbitals brings, so the crystal may be unstable against one.", "The values with spin–orbit coupling rest on a further run, with no atom moved. All the others leave it out.", "The hull is built from a list of measured and predicted phases of these elements, in the same method. Most of those were relaxed by a learned potential and then loosely by DFT, which in a few left the potential's cell as it was.", "In our tests the cohesive energies of 22 transition metals missed by 0.4 eV per atom on average, and a compound carries its elements' errors in proportion.", "The states at the Fermi level are averaged over about 0.1 eV.", "A label such as Au1 counts that element's sites, in the structure's order.", "A crystal with this formula and space group has been made, but this one began from another, predicted structure, and needn't have the same arrangement of atoms.", "The formation energy is relative to fcc Au and tetragonal In.", "Our list of phases has no other structure of this formula, so none was compared."], "caution": "Some of these results are doubtful; see the notes after them.", "structure": {"cell": {"a": 4.62, "c": 5.735}, "sites": [["Au", "1a", 0, 0, 0], ["Au", "2d", "1/3", "2/3", 0.194], ["In", "2d", "1/3", "2/3", 0.6787]], "relaxed_in": "r²SCAN", "before_relaxation": {"source": "a calculated one from the Materials Project", "space_group": "P-3m1", "cell": {"a": 4.636, "c": 5.989}, "sites": [["Au", "1a", 0, 0, 0], ["Au", "2d", "1/3", "2/3", 0.353], ["In", "2d", "1/3", "2/3", 0.8204]]}}, "values": {"formation_energy_eV_per_atom": -0.218, "energy_above_hull_meV_per_atom": 7, "cohesive_energy_eV_per_atom": 3.23, "band_gap_eV": 0.0, "states_at_fermi_level_per_eV_per_atom": 0.26, "unenhanced_sommerfeld_coefficient_mJ_per_K2_per_mol_of_atoms": 0.61, "density_g_per_cm3": 12.85, "volume_Å3_per_atom": 21.2, "magnetic_order": "none", "formation_energy_with_spin_orbit_eV_per_atom": -0.223, "band_gap_with_spin_orbit_eV": 0.0, "states_at_fermi_level_with_spin_orbit_per_eV_per_atom": 0.26, "dimensions_of_bonding": 3, "is_polar": false, "nearest_neighbours_Å": {"Au–In": 2.77, "Au–Au": 2.89}, "neighbours": {"Au1": "6 Au at 2.89 Å and 6 In at 3.24 Å", "Au2": "5 In (3 at 2.77, 1 at 2.78 and 1 at 2.96 Å) and 3 Au at 2.89 Å", "In": "8 Au at 2.77 to 3.24 Å and 3 In at 3.36 Å"}, "lowest_mixture_of_other_formulas": [{"formula": "AuIn", "space_group": "Cmcm", "share_of_atoms": 0.629, "formation_energy_eV_per_atom": -0.28, "structure_is_from": "our own calculations"}, {"formula": "Au10In3", "space_group": "P6_3/m", "share_of_atoms": 0.371, "formation_energy_eV_per_atom": -0.131, "structure_is_from": "the Materials Project"}], "energy_above_that_mixture_meV_per_atom": 7}, "notes_on_the_results": {"notes": ["In a separate calculation of its elastic constants at 0 K, a strain lowered the structure's energy, so it came out mechanically unstable. These values are for it undistorted.", "The crystal's relaxation moved far from the starting structure.", "The relaxed crystal is itself among the listed phases, one from the Materials Project, and the Materials Project or the COD lists a sample in its space group.", "No lower state came from starting with parallel spins."]}, "run_times": {"relaxation_and_ground_state": ["The learned potential PET-MAD, first guess at the structure, which DFT may not use (5 atoms): 14 s on 4 vCPUs (AMD EPYC).", "r²SCAN single point, 5 runs (5 atoms): from 6 s (384 k-points, light settings) to 11 s (972 k-points) on 4 vCPUs (AMD EPYC), summing to 44 s.", "r²SCAN relaxation (5 atoms, 448 k-points, 12 steps): 24 s on 4 vCPUs (AMD EPYC).", "r²SCAN relaxation (5 atoms, 972 k-points, 5 steps): 7 s on 16 vCPUs (AMD EPYC).", "r²SCAN single point with band energies (5 atoms, 525 k-points, bands at 231 k-points): 17 s on 4 vCPUs (AMD EPYC).", "r²SCAN single point with density of states (5 atoms, 240 k-points, 1,920-point k-mesh for the density of states): 16 s on 4 vCPUs (AMD EPYC).", "r²SCAN+SOC single point with density of states (5 atoms, 240 k-points, 1,920-point k-mesh for the density of states): 14 s on 16 vCPUs (AMD EPYC).", "Together these used 13 vCPU-minutes."]}}